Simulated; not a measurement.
{"formula": "BaSnF4", "space_group": "P4/nmm", "property": "point defect", "of": {"defect": "Ba on Sn's site"}, "method": {"name": "r²SCAN+rVV10 supercell at one k-point, searched from several starting structures in PBEsol, corrected for its size, and set against HSE06's band edges", "program": "VASP 6.6.1, with our DFT code for the band edges and the permittivity, and pydefect 0.10.1 for the correction", "known_error": "This sort of defect wasn't checked systematically, but donors' levels deeper than 0.1 eV were 0.4 eV from measured ones on average, and anion vacancies' 0.6 eV; formation energies were 0.5 eV off for Schottky and Frenkel pairs, nearly all in halides, and a like calculation of neutral oxygen vacancies was 0.8 eV off."}, "notes": ["Charges from +2 to −2 were calculated, in a supercell of 60 atoms whose images lie 9.6 Å apart. There, at one mean-value k-point, away from Γ, VASP relaxed 13 defect structures with PBEsol, and then, with r²SCAN+rVV10, the best at each charge that the defect held. A relaxation stops, often at its first step in the second functional, once it is predicted to gain under 4 meV more in the first or 8 meV in the second, and that gain is counted. One that runs out of steps may have up to 50 meV left. The size correction (after Kumagai and Oba) uses a static permittivity of 8 to 34 by axis.", "An electron that might trap itself beside it wasn't sought. Only the nearest neighbours are listed, so longer bonds may be left out.", "The remaining notes are on the crystal's structure and ground state.", "The gap of a halide in r²SCAN+rVV10 is typically 25 to 35% too narrow, by our tests."], "caution": "Some of these results are doubtful; see the notes after them.", "structure": {"origin_choice": 2, "cell": {"a": 4.307, "c": 10.822}, "sites": [["Ba", "2c", 0.25, 0.25, 0.1367], ["Sn", "2c", 0.25, 0.25, 0.6199], ["F", "2a", 0.75, 0.25, 0], ["F", "2c", 0.25, 0.25, 0.8116], ["F", "4f", 0.75, 0.25, 0.3186]], "relaxed_in": "r²SCAN+rVV10", "starting_structure": "a calculated one from the Materials Project"}, "values": {"stable_charges": null, "transition_levels": null, "formation_energy_with_fermi_level_at_valence_band_top_eV": null, "formation_energy_with_fermi_level_in_mid_gap_eV": null}, "ground_state": {"method": "r²SCAN+rVV10", "program": "our DFT code", "energy_above_hull_meV_per_atom": 0, "magnetic_order": "none"}, "notes_on_the_results": {"notes": ["The band edges are HSE06's, by our DFT code, 4.4 eV apart. Aligned by the mean electrostatic potential, HSE06's valence-band top lies 0.43 eV below r²SCAN+rVV10's, and its conduction-band bottom 0.19 eV above r²SCAN+rVV10's, whose gap is 3.78 eV with the supercell's settings. These values leave out spin–orbit coupling, which narrows the ground state's gap by 0.02 eV. Unless it is said below, a deep level stays put while those edges move, so its depth changes by that edge's shift.", "The defect's levels aren't settled, since at a charge of +2, +1, −1 and −2 the whole cell rearranged.", "The study goes on without counting those runs of the defect, so none of the numbers below is settled. That leaves no calculated state at a charge of +2, −1 and −2, though one there may be stable. It may lie far lower, so any formation energy below may be far too high, and any charge beyond those that were calculated is a guess. As the Fermi level rises through the gap, the defect's charge goes from +1 to 0. (+1/0) lies 0.47 eV above the valence-band top and 3.94 eV below the conduction-band bottom: its hole traps itself on a pair of F that were 2.94 Å apart. That comes from the closed shell's own orbital, counted from the band edge, which avoids the self-interaction that spreads such a carrier. This level moves with that edge, so HSE06's shift is no part of its depth. This study doesn't try the perfect crystal, which may trap a hole as deeply by itself.", "At a charge of 0, it has 9 F at 2.55 to 3.02 Å, where Sn had 5 F at 2.07 to 2.25 Å, and lies 0.5 Å off the site. At a charge of +1 the defect has the trapped hole. It is shared by two F, which close from 2.94 to 2.05 Å and hold 67% and 30% of its orbital.", "Formation energy, not settled: 1.03 eV with the Fermi level in mid-gap (0.56 eV at the valence-band top and 1.03 eV at the conduction-band bottom), under the conditions of growth that favour the defect most, with chemical potentials, counted from the elements at 0 K, of −5.00 eV for Ba and 0.00 eV for Sn, in equilibrium with solid BaF₂ from the Materials Project. Under the conditions that favour it least, it costs 0.68 eV more.", "At a charge of +1 the defect can capture an electron from the conduction-band bottom, which frees 3.94 eV. Its luminescence isn't settled, since its levels aren't, so these numbers are only for information. The atoms then move, by 6.3 amu^½ Å in mass-weighted distance, and give 2.36 eV to phonons, so the emission peaks at 1.58 eV. Of that relaxation, 0.55 eV is the correction for the cell's size, mostly for the ions' polarisation beyond it. The motion and its forces are only those within the cell. By the forces that set off that motion, the phonons' mean energy is 44 meV, and so the Huang–Rhys factor is 53. That makes the band 0.76 eV wide at half its height in the cold, and 0.91 eV at 300 K. The two states' parabolas cross 0.26 eV up, which is the classical barrier to capture without light. Any error in HSE06's gap passes into these energies.", "At a charge of +2, +1, −1 and −2 at least one starting structure didn't settle, or rearranged the whole cell, and is left out.", "These further numbers aren't settled. States at a charge of +2, +1, −1 and −2 aren't counted, since the whole cell rearranged. If they are counted, then by r²SCAN+rVV10's own states, at +2, +1, 0, −1 and −2, without the trapped one, (+2/0) lies 1.71 eV above the valence-band top, (0/−2) lies 1.00 eV below the conduction-band bottom, the uncounted state at a charge of +1 misses being stable by 0.85 eV and the uncounted state at a charge of −1 misses being stable by 0.65 eV."]}, "run_times": {"this_property": ["Our DFT code, r²SCAN single point, 2 runs (12 atoms): 11 s (64 k-points) and 20 s (196 k-points) on 4 vCPUs (AMD EPYC).", "Our DFT code, r²SCAN single point with band energies, 5 runs (12 atoms): from 8 s (64 k-points, bands at 4 k-points) to 13 s (64 k-points, bands at 42 k-points) on 4 vCPUs (AMD EPYC), summing to 50 s.", "Our DFT code, HSE06 single point with band energies (12 atoms, 36 k-points, bands at 3 k-points): 40 s on 16 vCPUs (AMD EPYC).", "Our DFT code, r²SCAN DFPT Γ-point phonons, permittivity and Born charges with their ground state (12 atoms, 64 k-points, further k-points of its own for the field's response): 21 s on 16 vCPUs (AMD EPYC).", "pydefect, finite-size charge corrections, 21 runs: 2 to 8 s each on 4 vCPUs (AMD EPYC), summing to 66 s.", "Its runs, timed or not, include those on the perfect crystal, and any on an element, but not those behind its hull of competing phases."]}}